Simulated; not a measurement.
{"formula": "BaMg3Zn", "space_group": "P6_3/mmc", "property": "orbital make-up of the electronic states", "method": {"name": "r²SCAN, with Löwdin's projections of the states", "program": "our DFT code", "known_error": "In our tests on 61 crystals, our DFT code and VASP agreed within 0.05 eV on a centre and 1 point on a share nine times in ten, but another choice of orbitals often changes a share by 10 to 60% of itself, and typically moves a centre by 0.1 eV, or by 0.3 for an early metal's d and 0.7 for a metal's p."}, "notes": ["Our DFT code projects the states on free atoms' orbitals, made orthogonal by Löwdin's method, and our own script averages over energy, so counts and shares are approximate.", "A shell's centre is the mean energy of the middle 80% of its filled states, over all its element's atoms, and its marks are the means around their 10% and 90% points. Its count includes its share of the bonds, so a formally empty shell has one too.", "In our tests against measurement (in arXiv:1505.05245 and arXiv:2007.11150), r²SCAN put the d states of Zn and Cd 1.6 to 3.2 eV too high.", "Energies are from the Fermi level, and states are counted down to −17 eV. A shell may have gaps between its marks, so its centre is a mean and needn't be a level. Weight in a distant band can pull a mark far out, and the centre too.", "Densities of states are of both spins, and are converged to about 5%, except beside narrow peaks and in dips. Those at the Fermi level are averaged over about 0.1 eV, so beside a steep edge they take in its tail.", "The empty d shell of Ba is projected on for the shares, and not for the counts.", "The d shell of Ba is wide enough to take in part of the neighbours' states, so its weight at the Fermi level can be too high.", "These states are calculated without spin–orbit coupling, which would split Ba 5p."], "caution": "Some of these results are doubtful; see the notes after them.", "structure": {"cell": {"a": 7.229, "c": 6.143}, "sites": [["Ba", "2c", "1/3", "2/3", 0.25], ["Mg", "6h", 0.8194, 0.6388, 0.25], ["Zn", "2a", 0, 0, 0]], "relaxed_in": "r²SCAN", "starting_structure": "a calculated one from the Alexandria database"}, "values": {"filled_shells": {"Ba 5p": {"electrons_per_atom": 6.0, "centre_eV": -13.77, "lower_mark_eV": -13.8, "upper_mark_eV": -13.7}, "Zn 3d": {"electrons_per_atom": 10.0, "centre_eV": -7.44, "lower_mark_eV": -7.6, "upper_mark_eV": -7.3}}, "states_at_the_fermi_level_per_eV_per_atom": 0.68, "mean_states_per_eV_per_atom_in_ranges_from_the_fermi_level": {"−1.5 to 0 eV": 0.55, "−0.3 to 0 eV": 0.86, "0 to 0.3 eV": 0.43, "0 to 1.5 eV": 0.4}, "shares_at_the_fermi_level_percent": {"Ba 5d": 49, "the rest": 51}, "states_at_the_fermi_level_per_eV_per_atom_of_its_element": {"Ba 5d": 1.66, "Zn 3d": 0.005}}, "ground_state": {"method": "r²SCAN", "program": "our DFT code", "energy_above_hull_meV_per_atom": 102, "magnetic_order": "none"}, "notes_on_the_results": {"notes": ["Within 1.5 eV of the Fermi level the density of states, per eV and atom and averaged over about 0.1 eV, is highest (0.93) at −0.15 eV. It stays above half of that from −0.62 to +0.13 eV. Within 1.5 eV of the Fermi level it is lowest (0.29) at +0.40 eV.", "The rest of the states lies in shells that aren't named, such as most elements' outer s, or in no orbital, as between the atoms. At the Fermi level it is so large that the named shells are a poor description. Most metals' empty p shells aren't projected on, so their neighbours' counts and shares take in part of that weight."]}, "run_times": {"this_property": ["Our DFT code, r²SCAN single point with density of states, 2 runs (10 atoms, 6×6×6 k-mesh, 11×11×11 k-mesh for the density of states): 11 to 15 s each on 16 vCPUs (AMD EPYC).", "Of these, the runs added for the analysis of the shells (methods run: r²SCAN) used 2.9 vCPU-minutes.", "Of these, the runs added for the analysis of the Fermi level (methods run: r²SCAN) used 4.0 vCPU-minutes.", "A calculation may also rest on runs that weren't added for it."]}}